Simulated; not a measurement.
{"formula": "Li2Pb3Cl8", "space_group": "C2/m", "property": "Bader charges", "method": {"name": "r²SCAN+rVV10, with Bader's analysis of the density", "program": "our DFT code", "known_error": "In our tests on over 100 crystals, our DFT code's and VASP's mean charges of an element differed by 0.01 e in the median, and by about 0.3 e at most, in perchlorates, where our DFT code's match a calculation with all the electrons."}, "notes": ["A Bader charge is not an oxidation state: in a salt it's usually smaller, and in an alloy it also counts how the atoms share the space.", "Our own script averages the atoms' charges, and gives any maximum of the density on a bond between two like atoms of a non-metal or metalloid to those atoms.", "The values leave out spin–orbit coupling.", "The remaining notes are on the crystal's structure and ground state.", "Without spin–orbit coupling, the gap in r²SCAN+rVV10 of a halide of Tl or Pb is typically about 10% too narrow.", "With spin–orbit coupling a gap in r²SCAN+rVV10 is usually too narrow, so it needn't be nearer the real one than the gap without."], "structure": {"cell": {"a": 12.673, "b": 8.515, "c": 7.233, "beta": 112.32}, "sites": [["Li", "4i", 0.336, 0, 0.8843], ["Pb", "2a", 0, 0, 0], ["Pb", "4h", 0, 0.2672, 0.5], ["Cl", "4i", 0.1302, 0, 0.7451], ["Cl", "4i", 0.3662, 0, 0.233], ["Cl", "8j", 0.1277, 0.2586, 0.2448]], "relaxed_in": "r²SCAN+rVV10", "starting_structure": "a calculated one from the Alexandria database"}, "values": {"mean_charges_e": {"Li": 0.91, "Pb": 1.34, "Cl": -0.73}, "mean_basin_volumes_Å3": {"Li": 3.8, "Pb": 24.2, "Cl": 34.5}}, "ground_state": {"method": "r²SCAN+rVV10", "program": "our DFT code", "energy_above_hull_meV_per_atom": 86, "magnetic_order": "none"}, "run_times": {"this_property": ["Our DFT code, r²SCAN+rVV10 single point with Bader charges (13 atoms, 5×5×5 k-mesh): 16 s on 16 vCPUs (Intel Xeon)."]}}